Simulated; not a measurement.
{"formula": "Cr5As4", "space_group": "I4/m", "property": "altermagnetism and spin splitting", "method": {"name": "r²SCAN", "program": "dft", "known_error": "Its classing of a given order agreed with a second analysis for all 137 antiferromagnets in our tests, so it is as sure as the calculated order and structure."}, "notes": ["The remaining notes are on the crystal's structure and ground state.", "r²SCAN puts the magnetic metals Cr, Fe and Co too low in energy beside many of their compounds, so one that has been made can seem unstable, most of all where that element is among its competing phases.", "r²SCAN can give a metal moments that are too large, or that the real one lacks, and can choose the wrong order.", "r²SCAN's large moments on Cr made several metals' volumes over 5% too large in our tests."], "values": {"is_altermagnet": false, "largest_spin_moment_within_a_sphere_μB": 2.77}, "structure": {"cell": {"a": 9.278, "c": 3.515}, "sites": [["Cr", "2a", 0, 0, 0], ["Cr", "8h", 0.3069, 0.3851, 0], ["As", "8h", 0.063, 0.272, 0]], "relaxed_in": "r²SCAN", "starting_structure": "a calculated one, made by putting other elements into a structure from the Materials Project or the Crystallography Open Database and relaxing it with the learned potential PET-OMat"}, "ground_state": {"method": "r²SCAN", "program": "dft", "energy_above_hull_meV_per_atom": 86, "magnetic_order": "antiferromagnetic"}, "notes_on_the_results": {"notes": ["In the calculated order, spins are opposed in all of the Cr1–Cr2 pairs at 2.73 Å and in none of the Cr2–Cr2 pairs at 2.95 Å. An element's sites are numbered as they come in the structure. The real crystal's pattern can be another.", "It isn't an altermagnet, since a translation takes one spin's atoms to the other's, which makes the two spins' bands the same at every k-point. None of the orders that were searched is one."]}}